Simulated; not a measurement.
{"formula": "KGdMo2O8", "space_group": "P-1", "property": "band gap and magnetic moments under pressure", "method": {"name": "r²SCAN, from cells of slightly less and more volume with the shape and atoms relaxed, at 0 K", "program": "dft", "known_error": "In our tests of r²SCAN on nine mostly stiff crystals without moments, the gap's dE/d ln V was on average 1.0 eV from the measured one and its dE/dP 7 meV per GPa, though a soft crystal's error per GPa can be many times that, and those tests say nothing of a magnet's slopes."}, "notes": ["The remaining notes are on the crystal's structure and ground state.", "In a wide-gap oxide of Ti, V, Nb, Ta, Mo or W, the gap in r²SCAN is typically 0 to 15% below the measured edge of absorption, by our tests.", "r²SCAN can choose the wrong magnetic order, or give one to a crystal that really has none."], "caution": "The crystal's structure or ground state is in some doubt; see the notes after the results.", "values": {"gap_slope_with_pressure_meV_per_GPa": -23.0, "gap_slope_with_log_volume_eV": 1.16, "least_direct_gap_slope_with_log_volume_eV": 1.28, "log_moment_slope_with_log_volume": 0.01, "hydrostatic_bulk_modulus_GPa": 50.5}, "structure": {"cell": {"a": 5.286, "b": 6.914, "c": 10.677, "alpha": 93.98, "beta": 103, "gamma": 112.46}, "sites": [["K", "2i", 0.19, 0.3055, 0.0567], ["Gd", "2i", 0.3075, 0.1866, 0.4382], ["Mo", "2i", 0.0424, 0.4279, 0.6714], ["Mo", "2i", 0.4249, 0.0618, 0.7832], ["O", "2i", 0.0544, 0.3573, 0.306], ["O", "2i", 0.175, 0.0595, 0.6295], ["O", "2i", 0.2387, 0.4102, 0.8185], ["O", "2i", 0.2544, 1.0018, 0.9042], ["O", "2i", 0.2727, 0.8124, 0.4147], ["O", "2i", 0.2827, 0.4831, 0.5679], ["O", "2i", 0.2882, 0.6945, 0.1579], ["O", "2i", 0.4301, 0.1267, 0.2493]], "relaxed_in": "r²SCAN", "starting_structure": "a calculated one from the Materials Project"}, "ground_state": {"method": "r²SCAN", "program": "dft", "energy_above_hull_meV_per_atom": 0, "band_gap_eV": 3.84, "magnetic_order": "antiferromagnetic", "kind_of_order_is_decided_in_this_method": false}, "notes_on_the_results": {"notes": ["With 2% less and more volume (steps of 0.02 in ln V), and the shape and atoms relaxed, in the same magnetic order, the pressure changes by +1.09 and −0.93 GPa, which is a bulk modulus of 50.5 GPa. Each 1% of volume changes a by 0.27%, b by 0.27% and c by 0.44%, and the angles too.", "The r²SCAN gap changes by −23 meV when squeezed and by +23 meV when stretched, so dE/d ln V is 1.16 eV and dE/dP is −23.0 meV per GPa.", "The least direct gap changes by −25 meV when squeezed and by +27 meV when stretched, so its dE/d ln V is 1.28 eV and its dE/dP is −25.4 meV per GPa.", "The integral of the spin density's size, which is 0.59 μB per atom, changes by −0.02% when squeezed and by +0.02% when stretched, so d ln m/d ln V is 0.01.", "The remaining notes are on the crystal's structure and ground state.", "The magnetic order is undecided, since the lowest states are too close to rank with confidence."]}, "run_times": {"this_property": ["r²SCAN relaxation in a fixed cell, 11 runs (24 atoms, 126 k-points, spin-polarised): from 1.9 min (3 steps) to 4.4 min (5 steps) on 16 vCPUs (AMD EPYC), summing to 32 min.", "r²SCAN single point with band energies, 3 runs (24 atoms, 126 k-points, bands at 60 k-points, spin-polarised): 61 to 80 s each on 16 vCPUs (AMD EPYC), summing to 3.5 min.", "Together these used 9.4 vCPU-hours."]}}